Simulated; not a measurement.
{"formula": "SrAgScSe2S", "space_group": "Cmcm", "property": "lattice thermal conductivity", "of": {"temperature_K": 300}, "method": {"name": "the phonons' Boltzmann equation with three-phonon, four-phonon and isotope scattering, and wave-like tunnelling between branches, on forces from r²SCAN", "program": "The DFT code, phono3py 4.13 and FourPhonon 1.3, with our own scripts for the force constants", "known_error": "In our tests near 300 K, some in PBEsol, crystals that were too anharmonic for this method or had imaginary modes came out at 0.3 to 4 times the measured value."}, "notes": ["The crystal is taken as perfectly ordered, and any mixing of its elements on one kind of site, as in a solid solution, would usually lower the conductivity, and greatly if their masses differ widely.", "Wavevectors q are in the reciprocal axes of the conventional cell.", "The remaining notes are on the crystal's structure and ground state.", "r²SCAN puts Cu's and Ag's filled d levels too high, so such a compound's gap is typically 0.6 to 1.1 eV too narrow, and can close."], "caution": "Some of these results are doubtful; see the notes after them.", "structure": {"cell": {"a": 4.052, "b": 13.466, "c": 10.151}, "sites": [["Ag", "4c", 0, 0.4721, 0.25], ["Sr", "4c", 0, 0.744, 0.25], ["Sc", "4a", 0, 0, 0], ["Se", "8f", 0, 0.3619, 0.0443], ["S", "4c", 0, 0.0802, 0.25]], "relaxed_in": "r²SCAN", "starting_structure": "a calculated one from the Open Quantum Materials Database"}, "values": {"conductivity_W_per_m_K": null}, "ground_state": {"method": "r²SCAN", "program": "dft", "energy_above_hull_meV_per_atom": 68, "magnetic_order": "none"}, "notes_on_the_results": {"notes": ["The conductivity isn't settled, since at 300 K the calculated widths of its phonons are on average 11.1% of their frequencies, and we trust this perturbation theory only up to 8%. The fitted force constants give no imaginary phonon.", "The solution itself came to 0.82 W/(m K), as a mean over directions. That and the figures below may be far off, and count as no values. In our tests, crystals that were too anharmonic mostly came out at 0.4 to 0.9 times their measured conductivities, but CuI at 4 times. The force constants were fitted to the forces in 118 randomly displaced supercells, with Born charges found by perturbation theory with r²SCAN.", "By direction, the solution came to 1.15 W/(m K) along a, 0.55 along b and 0.76 along c.", "The heat capacity is 1.71 MJ/(m³ K). In displacements as large as classical thermal motion's, the cubic forces are 21% of the harmonic ones. The strongest bonds set that figure, which says little of a loosely held atom. Over all the modes, most of which carry little heat, the phonons' widths are on average 11.1% of their frequencies. Four-phonon collisions make 20% of the scattering of those that carry the heat.", "Half of the heat is carried by phonons below 45 cm⁻¹, and nine tenths below 159, in a spectrum that reaches 318. Half is carried by free paths of over 5.0 nm, in modes that hold 1.4% of the heat capacity. Half is carried by phonons that are faster than 2.0 km/s, and half by those that live longer than 2.5 ps. These medians follow whichever modes still carry the heat, so more scattering can raise them. Those figures are of the mean over directions. In the worst one, half of the heat is carried by modes that hold 0.17% of the heat capacity, and the carriers' velocities have a median component that way of 1.6 km/s, and their lifetimes a median of 6.1 ps. In the best, those are 1.6%, 1.6 km/s and 1.9 ps.", "By frequency, in steps of 25 cm⁻¹ from zero, the shares of the heat are 26, 29, 13, 11, 7, 3, 3, 3 and 2%, with 3% above 225. By branch, counted from the lowest at each wavevector, the first 6 carry 18, 28, 8, 5, 3 and 1%, and the other 30 together 37%.", "These are the 8 modes with the largest shares of the heat on this mesh of 750 wavevectors, each with its number of equivalent wavevectors, its frequency, speed and lifetime, and their joint share: branch 2 at q = (1/15, 1/5, 0), ×4, 18 cm⁻¹, 2.4 km/s, 57 ps, 6.7%; branch 1 at q = (1/15, 1/5, 1/5), ×8, 23 cm⁻¹, 2.2 km/s, 13 ps, 2.5%; branch 2 at q = (0, 0, 1/5), ×2, 15 cm⁻¹, 2.2 km/s, 28 ps, 2.1%; branch 1 at q = (1/15, 0, 0), ×2, 13 cm⁻¹, 2.3 km/s, 29 ps, 1.9%; branch 2 at q = (0, 1/5, 1/5), ×4, 20 cm⁻¹, 2.3 km/s, 14 ps, 1.7%; branch 2 at q = (0, 1/5, 0), ×2, 13 cm⁻¹, 2.5 km/s, 22 ps, 1.5%; branch 3 at q = (0, 1/5, 1/5), ×4, 33 cm⁻¹, 3.8 km/s, 4.0 ps, 1.4%; branch 2 at q = (1/15, 0, 0), ×2, 14 cm⁻¹, 2.5 km/s, 17 ps, 1.3%. The modes nearest Γ also stand for the longer waves that the mesh misses, so their shares, and those of the lowest frequencies, depend on the mesh. The four-phonon rates are sampled at random, so the lifetime and share of a mode that is scattered mostly that way can be far off.", "It would be 41% higher without four-phonon scattering, the same with one isotope of each element, and 1% lower by relaxation times, which treat every collision as resisting the flow. The rise without four-phonon scattering is more than those collisions' share suggests, partly since it rests on modes with little other scattering, which are sampled coarsely. Tunnelling between modes gives 28% of it, or 0.23 W/(m K), which is left out of the shares of the heat above. Our own correction for the longest sound waves, which phono3py's mesh samples poorly, gives 8% of the conductivity. In grains of 100 nm, whose walls scatter every phonon, it is 0.74 W/(m K), or 90% as much. That includes 0.23 W/(m K) of tunnelling, which was calculated again with the walls' scattering added to the modes' widths. Of the heat in those grains, tunnelling aside, half is carried below 52 cm⁻¹ and nine tenths below 171, and the lowest three branches carry 48%. With tunnelling, the conductivity within such a grain is 1.05 W/(m K) along a, 0.47 along b and 0.71 along c. Tunnelling isn't calculated again for the mean values without four-phonon scattering and with one isotope of each element, but is held at 0.23 W/(m K).", "By the fitted force constants, the lowest optical mode at Γ is 20 cm⁻¹, with 40% of its kinetic energy on Se, 36% on Sc and 11% on Ag; and the lowest mode of the waves that double the cell, at q = (0, 0, 1/2), is 33 cm⁻¹, moving the atoms mostly along b, with 36% of its kinetic energy on Se, 29% on Ag and 21% on Sr. Under 40 cm⁻¹ the fit can be off by tens of cm⁻¹, and can hide a weak instability. A mode can be low because its atoms are heavy, so these shares needn't show which atom is held most loosely.", "At 300 K its phonons are strongly damped. Heat then also shifts their frequencies, which is left out, and can change the value by a third or more.", "A separate calculation of its harmonic spectrum, by frozen waves, found no imaginary mode at its own wavevectors."]}, "run_times": {"this_property": ["Drawing of randomly displaced supercells: 2 s on 4 vCPUs (AMD EPYC).", "r²SCAN single point, 98 runs: from 7 s (36 atoms, 12 k-points) to 83 s (36 atoms, 3×3×3 k-mesh) on 16 vCPUs, summing to 32 min.", "r²SCAN single point, 24 runs: from 34 s to 47 s (both of those: 36 atoms, 2×2×2 k-mesh) on 4 vCPUs (Intel Xeon), summing to 16 min.", "r²SCAN DFPT permittivity and Born charges with their ground state (12 atoms, 81 k-points, further k-points of its own for the field's response): 58 s on 16 vCPUs (Intel Xeon).", "phono3py and FourPhonon, phonon Boltzmann transport with three-phonon scattering and randomly sampled four-phonon processes, after a fit of force constants to given forces (12 atoms, 750 three-phonon q-points): 4.0 min on 16 vCPUs (AMD EPYC).", "Together these used 11 vCPU-hours."]}}